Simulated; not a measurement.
{"formula": "PdIrF6", "space_group": "R-3", "property": "Bader charges", "method": {"name": "r²SCAN, with Bader's analysis of the density", "program": "our DFT code", "known_error": "In our tests on over 100 crystals, our DFT code's and VASP's mean charges of an element differed by 0.01 e in the median, and by about 0.3 e at most, in perchlorates, where our DFT code's match a calculation with all the electrons."}, "notes": ["A Bader charge is not an oxidation state: in a salt it's usually smaller, and in an alloy it also counts how the atoms share the space.", "Our own script averages the atoms' charges, and gives any maximum of the density on a bond between two like atoms of a non-metal or metalloid to those atoms.", "The values leave out spin–orbit coupling.", "The remaining notes are on the crystal's structure and ground state.", "The ground state's two gaps alone don't show whether spin–orbit coupling has inverted the bands.", "The magnetic orders were compared without spin–orbit coupling, which is strong on Ir, and can change which is lowest.", "r²SCAN can choose the wrong magnetic order, or give one to a crystal that really has none."], "caution": "The crystal's structure or ground state is in some doubt; see the notes after the results.", "structure": {"cell": {"a": 5.049, "c": 14.316}, "sites": [["Pd", "3a", 0, 0, 0], ["Ir", "3b", 0, 0, 0.5], ["F", "18f", -0.0168, 0.3441, 0.9128]], "relaxed_in": "r²SCAN", "starting_structure": "a calculated one from the Open Quantum Materials Database"}, "values": {"mean_charges_e": {"Pd": 1.36, "Ir": 2.2, "F": -0.59}, "mean_basin_volumes_Å3": {"Pd": 14.8, "Ir": 12.0, "F": 13.1}}, "ground_state": {"method": "r²SCAN", "program": "our DFT code", "energy_above_hull_meV_per_atom": 0, "magnetic_order": "antiferromagnetic"}, "notes_on_the_results": {"notes": ["The remaining notes are on the crystal's structure and ground state.", "In its magnetic order, a distortion strains the crystal by up to 0.7% and shifts atoms by up to 0.02 Å, which is averaged out in the structure that is given.", "Without a U, the gap in r²SCAN of a compound with moments on an open d shell can be several times too narrow."]}, "run_times": {"this_property": ["Our DFT code, r²SCAN single point with Bader charges (16 atoms, 192 k-points, spin-polarised): 49 s on 16 vCPUs (AMD EPYC)."]}}